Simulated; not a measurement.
{"formula": "BaAg2SiSe2S2", "space_group": "C2", "property": "piezoelectric response", "method": {"name": "r²SCAN+rVV10, from the Berry phases and stresses of strained cells, the Born charges and the vibrations at Γ, at 0 K, with the response to a field in r²SCAN", "program": "dft", "known_error": "In our tests of r²SCAN on three crystals like wurtzite, d₃₃ was 2 to 20% from the measured one, and a soft crystal's coefficients, or those whose electrons' and atoms' parts largely cancel, can be much further off."}, "notes": ["The coefficients are the independent ones of one domain, in Voigt's notation, with x along a and y in the plane of a and b. e is for a held strain, and d for a free crystal. Both change sign in the inverted crystal.", "The remaining notes are on the crystal's structure and ground state.", "r²SCAN+rVV10 puts Cu's and Ag's filled d levels too high, so such a compound's gap is typically 0.6 to 1.1 eV too narrow, and can close."], "caution": "Some of these results are doubtful; see the notes after them.", "structure": {"cell": {"a": 9.661, "b": 8.041, "c": 6.851, "beta": 133.25}, "sites": [["Ag", "2a", 0, 0, 0], ["Ag", "2a", 0, 0.3857, 0], ["Ba", "2b", 0, 0.6792, 0.5], ["Si", "2b", 0, 0.1685, 0.5], ["Se", "4c", 0.1927, 0.3303, 0.8757], ["S", "4c", 0.18, 0.0226, 0.4933]], "relaxed_in": "r²SCAN+rVV10", "starting_structure": "a calculated one from the Open Quantum Materials Database"}, "values": {"largest_longitudinal_e_C_per_m2": 0.29, "largest_longitudinal_d_pC_per_N": 7.7, "largest_shear_d_pC_per_N": 16.9, "size_of_hydrostatic_d_pC_per_N": 3.6, "largest_longitudinal_g_mV_m_per_N": 70.6, "largest_thickness_coupling_k2_percent": 1.3, "largest_shear_thickness_coupling_k2_percent": 3.1, "largest_clamped_film_e31f_C_per_m2": 0.29, "largest_harvesting_figure_GPa": 0.7, "e_C_per_m2": {"e14": 0.04, "e16": -0.21, "e21": -0.24, "e22": -0.12, "e23": -0.14, "e25": 0.02, "e34": -0.01, "e36": -0.15}, "d_pC_per_N": {"d14": 1.6, "d16": -15.3, "d21": -2.5, "d22": -0.7, "d23": -0.4, "d25": -1.3, "d34": -0.6, "d36": -11.6}, "elastic_constants_GPa": {"C11": 89.2, "C12": 29.7, "C13": 36.7, "C22": 57.2, "C23": 32.6, "C33": 88.6, "C44": 20.9, "C55": 16.1, "C66": 13.4, "C15": -12.7, "C25": -4.3, "C35": -10.4, "C46": -0.4}}, "ground_state": {"method": "r²SCAN+rVV10", "program": "dft", "energy_above_hull_meV_per_atom": 12, "magnetic_order": "none"}, "notes_on_the_results": {"notes": ["The longitudinal e is largest in size along (x, y, z) = (0.76, 0.64, 0.14), at −0.29 C/m². Of that, +0.32 comes from the electrons with the atoms held, and −0.61 from the atoms' shifts.", "A plate's most nearly longitudinal thickness vibration has a coupling k² of up to 1.3%, with the plate's normal along (x, y, z) = (0.68, 0.71, 0.19). Along it, the static permittivity with the cell held is 11.6, and the stiffness against stretching is 60 GPa. A shear thickness vibration's k² is up to 3.1%, with the normal along (x, y, z) = (0.99, 0.00, 0.16). Its motion is along (x, y, z) = (0.00, 1.00, 0.00), with an e of 0.22 C/m² in size and a stiffness at zero field of 13.5 GPa. The static permittivity along that normal is 12.6.", "In a film that its substrate holds in the plane, the transverse coefficient e₃₁,f, which is the charge on its faces for a stretch in the plane, is up to 0.29 C/m² in size, with the film's normal along (x, y, z) = (0.74, 0.43, 0.52). With that normal, e₃₁,f is +0.29 C/m² for a stretch along (x, y, z) = (−0.61, 0.75, 0.25), against −0.06 for one across that. Of the +0.29, −0.30 comes from the electrons with the atoms held, and +0.59 from the atoms' shifts. The harvesting figure e₃₁,f²/ε is up to 0.70 GPa, with the normal along (x, y, z) = (0.76, 0.48, 0.44), where the film's relative permittivity is 13.2.", "In size, the largest longitudinal d is 7.7 pC/N, along (x, y, z) = (0.77, 0.59, 0.24). The largest voltage coefficient g of a plate with electrodes on its faces, which is d over the free crystal's permittivity, both along its normal, is 70.6 mV m/N, along (x, y, z) = (0.77, 0.62, 0.15). The largest shear coefficient of any cut is 16.9 pC/N in size, with the field along (x, y, z) = (0.96, 0.00, 0.29), and the shear in a plane that contains the field. The hydrostatic coefficient, which is the polarisation that an equal pressure on all sides gives, is 3.6 pC/N in size. For a field along the polar axis, in whichever sense gives the larger result, the least of the three principal strain coefficients is 0.3 pC/N. That is no further from zero than its error of 0.8 pC/N, so its sign isn't settled."]}, "run_times": {"this_property": ["r²SCAN+rVV10 finite-difference Γ-point phonons with their ground state (8 atoms, 5×5×5 k-mesh): 95 s on 16 vCPUs (AMD EPYC).", "r²SCAN DFPT permittivity and Born charges with their ground state (8 atoms, 5×5×5 k-mesh, further k-points of its own for the field's response): 38 s on 16 vCPUs (AMD EPYC).", "r²SCAN+rVV10 single point with Berry-phase polarisation, 5 runs (8 atoms, 6×6×6 k-mesh): 25 to 28 s each on 4 vCPUs (AMD EPYC), summing to 2.2 min.", "r²SCAN+rVV10 single point with Berry-phase polarisation, 4 runs (8 atoms, 6×6×6 k-mesh): 12 to 16 s each on 16 vCPUs (AMD EPYC), summing to 55 s.", "Together these used 59 vCPU-minutes."]}}